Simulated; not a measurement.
{"formula": "Mg14InSn", "space_group": "P4/mmm", "property": "optical response and colour of a metal", "method": {"name": "r²SCAN", "program": "dft", "known_error": "In our tests on 21 metals, its reflectance near 633 nm missed the measured one by 4 percentage points in the median, but by 19 to 28 in copper, TiN and AuAl₂, and in an earlier test by 38 in VN."}, "notes": ["The spectrum is that of independent particles, without local fields or spin–orbit coupling. The free electrons' damping isn't calculated, but taken as 0.1 eV. The transitions between bands are smeared by 0.1 eV, and their lifetimes, which would smooth peaks and dips, are left out.", "A reflectance is a flat surface's at normal incidence, and the colour is that of its mirror reflection in daylight. They and ε are means over polarisations. The film is free-standing and has that mean ε, and the sunlight is AM1.5G. The sphere is far smaller than the wavelength, and a value for a range is a mean over photon energy.", "The lowest plasmon is taken as the first energy at which ε₁ rises through zero with an ε₂ under 2, or under 5 if that zero is sharp. The strongest peak of energy loss can lie far higher. Over 8 eV ε₁ often grazes zero, so the plasmon can be many eV wide, and another zero could have counted. Its energy hasn't been tested against measurement."], "structure": {"cell": {"a": 6.31, "c": 9.035}, "sites": [["Mg", "1a", 0, 0, 0], ["Mg", "1c", 0.5, 0.5, 0], ["Mg", "2e", 0, 0.5, 0.5], ["Mg", "2f", 0, 0.5, 0], ["Mg", "8r", 0.2494, 0.2494, 0.2535], ["In", "1b", 0, 0, 0.5], ["Sn", "1d", 0.5, 0.5, 0.5]], "relaxed_in": "r²SCAN", "starting_structure": "a calculated one from the Alexandria database"}, "values": {"unscreened_plasma_energy_of_free_electrons_eV": 6.78, "polarisation_of_plasmon_and_onset": "none, as they are those of the mean ε", "lowest_plasmon_eV": 11.4, "interband_onset_eV": null, "reflectance_percent": {"450 nm": 85, "550 nm": 85, "633 nm": 85, "650 nm": 85}, "permittivity_at_633_nm": {"ε1": -29, "ε2": 15}, "interband_ε2": {"0.5 eV": 116, "0.75 eV": 82, "1 eV": 55, "1.25 eV": 38, "1.5 eV": 28, "2 eV": 14, "3 eV": 4.5, "5 eV": 0.9}, "plasmonic_quality_−ε1/ε2_at_633_nm": 1.9, "colour_CIELAB": {"L*": 94, "a*": 0, "b*": 0, "C*": 0}, "sunlight_absorbed_by_an_opaque_piece_percent": 14, "daylight_through_a_10_nm_film_percent": 20, "width_of_hyperbolic_range_eV": 0.0, "absorption_of_a_small_sphere_in_water_um2_per_um3": {"400 to 700 nm": 6.7, "700 to 1350 nm": 1.6}, "mean_interband_ε2_from_800_to_2500_nm": 60}, "ground_state": {"method": "r²SCAN", "program": "dft", "energy_above_hull_meV_per_atom": 29, "magnetic_order": "none"}, "notes_on_the_results": {"notes": ["The free electrons' plasma energy is 6.78 eV (6.7 across c and 6.9 along c). With the transitions between bands, the lowest plasmon lies at 11.40 eV, where the mean ε₁ rises through zero and ε₂, with the free electrons' part, is 0.07.", "The mean ε₂ of the transitions between bands is already over 1 at 0.3 eV, the lowest energy that is looked at, so no onset is given. A clear window, in which it stays under 1 just above the plasmon, is looked for only where the plasmon lies under 5 eV.", "At 633 nm, depending on the polarisation, it reflects 84% across c and 86% along c, a contrast of 2 points.", "The absorption of a small sphere of it in water has no strong, clear peak between 0.5 and 5 eV, but rises to 246 μm² per μm³ by 5 eV. The sphere's plasmon needs ε₁ near −3.5 and a small ε₂."]}, "run_times": {"this_property": ["r²SCAN single point with independent-particle optics (16 atoms, 245 k-points, 187 bands, k·p interpolation between the k-points): 3.2 min on 4 vCPUs (AMD EPYC)."]}}